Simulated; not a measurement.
{"formula": "SmOF", "space_group": "R-3m", "property": "dielectric response", "method": {"name": "r²SCAN perturbation theory, at 0 K", "program": "our DFT code", "known_error": "In our tests against measurements, in r²SCAN, electronic permittivities of main-group and closed-shell compounds were typically 4% too high (65 crystals), and static ones under 20 were 4% off (85, mostly measured at room temperature); in oxides with 4f in the core, three electronic ones were within 7% and four static ones under 30 were 1 to 22% off."}, "notes": ["The indices and the reflectance, at normal incidence, hold well below the gap and above the vibrations, and the polarisability is by Clausius and Mossotti's relation. A single permittivity is a mean over directions, and the single index and the reflectance follow from the mean electronic permittivity. The principal indices are listed lowest first, and the birefringence is their spread.", "Tensors have x along a and y in the plane of a and b, and a Born tensor is that of the atom at its site's listed position, with a row for each direction of the field.", "The listed frequencies are harmonic, at Γ and transverse, with each degenerate set given once. Stability away from Γ wasn't calculated.", "The remaining notes are on the crystal's structure and ground state.", "Sm is calculated as trivalent, with its 4f electrons held in the core, so their moment and levels are left out. Its PAW file is pslibrary's, regenerated with an added f projector that was set by agreement with VASP.", "Sm's empty 4f level may really lie below the conduction band, and narrow the gap.", "The gap in r²SCAN is usually too narrow, unless a real 4f level lies inside it."], "structure": {"cell": {"a": 3.898, "c": 19.401}, "sites": [["Sm", "6c", 0, 0, 0.2419], ["O", "6c", 0, 0, 0.1215], ["F", "6c", 0, 0, 0.3697]], "relaxed_in": "r²SCAN", "starting_structure": "a calculated one from the Materials Project"}, "values": {"static_permittivity": 12.4, "electronic_permittivity": 3.34, "ionic_permittivity": 9.03, "refractive_index": 1.83, "principal_refractive_indices": [1.781, 1.85, 1.85], "birefringence": 0.07, "reflectance_below_the_gap": 0.086, "electronic_polarisability_Å3_per_formula_unit": 4.45, "static_permittivity_tensor": [[12.7, 0, 0], [0, 12.7, 0], [0, 0, 11.7]], "electronic_permittivity_tensor": [[3.42, 0, 0], [0, 3.42, 0], [0, 0, 3.17]], "born_charges_e": [{"site": "Sm", "mean": 3.81, "tensor": [[3.89, 0, 0], [0, 3.89, 0], [0, 0, 3.64]]}, {"site": "O", "mean": -2.31, "tensor": [[-2.5, 0, 0], [0, -2.5, 0], [0, 0, -1.93]]}, {"site": "F", "mean": -1.49, "tensor": [[-1.38, 0, 0], [0, -1.38, 0], [0, 0, -1.71]]}], "infrared_active_frequencies_cm-1": [219, 234, 402, 473], "permittivity_that_each_adds": [4.77, 2.67, 1.42, 0.17], "other_optical_frequencies_cm-1": [104, 190, 289, 331, 449, 454], "highest_polar_longitudinal_frequency_cm-1": 566}, "measured": ["Measured on SmOF (phase not stated): refractive index 1.82 (at 589 nm)."], "ground_state": {"method": "r²SCAN", "program": "our DFT code", "energy_above_hull_meV_per_atom": 0, "magnetic_order_without_4f_moments": "none"}, "notes_on_the_results": {"notes": ["Of the 9.03 that the ions add to the mean permittivity, 4.77 comes from the vibration at 219 cm⁻¹ (kinetic energy 80% F and 15% Sm), 2.67 from that at 234 cm⁻¹ (72% F, 17% Sm and 11% O) and 1.42 from that at 402 cm⁻¹ (87% O). The polar vibrations' mean frequency, weighted by what each adds and taken over inverse squares, is 239 cm⁻¹.", "The lowest optical vibration's kinetic energy is 97% Sm, and the highest one's 80% O and 17% F.", "The structure's symmetry forbids piezoelectricity."]}, "run_times": {"this_property": ["Our DFT code, r²SCAN DFPT Γ-point phonons, permittivity and Born charges with their ground state (6 atoms, 108 k-points): 70 s on 4 vCPUs (AMD EPYC)."]}}